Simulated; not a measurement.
{"formula": "K2EuP2S7", "space_group": "C2", "property": "relaxed structure and formation energy", "method": {"name": "r²SCAN+rVV10", "program": "dft"}, "notes": ["A learned potential took the relaxation's first steps, and DFT finished it. No distortion of lower symmetry was looked for, except any that an order of spins or orbitals brings, so the crystal may be unstable against one.", "The hull is built from a list of measured and predicted phases of these elements, in the same method. Most of those were relaxed by a learned potential and then loosely by DFT, which in a few left the potential's cell as it was.", "The states at the Fermi level are averaged over about 0.1 eV.", "A label such as K1 counts that element's sites, in the structure's order.", "r²SCAN can make the volume of a compound of divalent Eu 5% too small."], "caution": "Some of these results are doubtful; see the notes after them.", "structure": {"cell": {"a": 22.533, "b": 6.652, "c": 8.557, "beta": 77.36}, "sites": [["K", "4c", 0.0296, 0.0137, 0.2256], ["K", "4c", 0.1961, 0, 0.641], ["Eu", "4c", 0.1553, 0.5012, 0.0532], ["P", "4c", 0.0309, 0.5143, 0.8797], ["P", "4c", 0.2001, 0.0406, 0.2329], ["S", "4c", 0.0222, 0.5119, 0.2794], ["S", "4c", 0.0817, 0.263, 0.8821], ["S", "4c", 0.0821, 0.7641, 0.8855], ["S", "4c", 0.15, 0.7902, 0.3085], ["S", "4c", 0.1539, 0.2795, 0.3475], ["S", "4c", 0.2169, 0.5129, 0.713], ["S", "4c", 0.2131, 0.0923, 0.9911]], "relaxed_in": "r²SCAN+rVV10", "before_relaxation": {"source": "a guess, made by putting other elements into another crystal's structure, and relaxing or resizing it with learned potentials", "space_group": "C2", "cell": {"a": 23.265, "b": 6.814, "c": 9.082, "beta": 95.89}, "sites": [["K", "4c", 0.0549, 0, 0.193], ["K", "4c", 0.1965, 0.0264, 0.6206], ["Eu", "4c", 0.1599, 0.4895, 0.0285], ["P", "4c", 0.0161, 0.5017, 0.8879], ["P", "4c", 0.224, 0.0347, 0.2037], ["S", "4c", 0.0542, 0.5032, 0.2573], ["S", "4c", 0.0656, 0.2578, 0.8831], ["S", "4c", 0.0673, 0.7407, 0.8856], ["S", "4c", 0.1823, 0.7885, 0.2629], ["S", "4c", 0.1858, 0.2643, 0.2998], ["S", "4c", 0.1905, 0.522, 0.7279], ["S", "4c", 0.2144, 0.0866, 0.9806]]}}, "values": {"formation_energy_eV_per_atom": -1.112, "energy_above_hull_meV_per_atom": 13, "cohesive_energy_eV_per_atom": 3.85, "band_gap_eV": 0.0, "states_at_fermi_level_per_eV_per_atom": 0.34, "unenhanced_sommerfeld_coefficient_mJ_per_K2_per_mol_of_atoms": 0.8, "density_g_per_cm3": 2.74, "volume_Å3_per_atom": 26.07, "magnetic_order": "ferromagnetic", "kind_of_order_is_decided_in_this_method": false, "net_moment_μB_per_formula_unit": 6.02, "dimensions_of_bonding": 3, "is_polar": true, "nearest_neighbours_Å": {"P–S": 2.0, "Eu–S": 2.89, "K–S": 3.16}, "neighbours": {"K1": "8 S at 3.30 to 3.65 Å [1 more S at 4.22 Å]", "K2": "9 S at 3.16 to 3.71 Å [1 more S at 4.07 Å]", "Eu": "8 S at 2.89 to 3.20 Å", "P1": "3 S (1 at 2.00 and 2 at 2.03 Å) and 1 P at 2.22 Å", "P2": "4 S (2 at 2.03, 1 at 2.04 and 1 at 2.05 Å)", "S1 and S4": "1 P at 2.00 to 2.04 Å, 1 Eu at 2.89 to 3.20 Å and 2 K at 3.30 to 3.52 Å", "S2, S3, S5 and S6": "1 P at 2.03 Å, 1 Eu at 2.91 to 2.98 Å and 3 K at 3.23 to 3.71 Å", "S7": "1 P at 2.05 Å, 2 Eu at 2.97 and 3.01 Å and 1 K at 3.16 Å"}, "shortest_distances_of_other_pairs_Å": {"Eu–P": 3.45, "K–P": 3.48}, "lowest_mixture_of_other_formulas": [{"formula": "K3EuP2S8", "space_group": "P2_1", "share_of_atoms": 0.583, "formation_energy_eV_per_atom": -1.177, "structure_is_by_analogy": true}, {"formula": "EuPS3", "space_group": "P2_1/c", "share_of_atoms": 0.208, "formation_energy_eV_per_atom": -1.31, "structure_is_from": "the Materials Project"}, {"formula": "K2P2S6", "space_group": "Immm", "share_of_atoms": 0.208, "formation_energy_eV_per_atom": -0.796, "structure_is_from": "the Materials Project"}], "energy_above_that_mixture_meV_per_atom": 13}, "notes_on_the_results": {"notes": ["The crystal's relaxation moved far from the starting structure.", "Through its 8 S, Eu shares edges with 3 P, and corners with 2 Eu and 2 P. Through its 3 S, P1 shares an edge with 1 Eu, and a corner with 1 Eu. Through its 4 S, P2 shares edges with 2 Eu, and a corner with 1 Eu. That count leaves out K.", "The formation energy is relative to bcc K, distorted bcc Eu (antiferromagnetic in r²SCAN+rVV10), black P (measured enthalpies usually start from red P or else from white P, which lies higher) and orthorhombic S₈.", "The magnetic order is undecided, since the lowest states are too close to rank with confidence.", "Its Fermi level lies about 0.3 eV below a gap of about 2.5 eV, with 2 holes between them for every 24 atoms. r²SCAN puts europium's filled 4f states too high, which often closes a gap, and then makes its magnetic order unreliable. In that functional the crystal's electrons nearly fill whole bands, so the real one may well be a semiconductor.", "r²SCAN+rVV10 can choose the wrong magnetic order in a metal."], "on_the_method": {"known_error": "On compounds with a large volume per atom in our tests, it missed measured formation enthalpies by 0.06 eV per atom and volumes by 1.7% on average. Its competing phases and elements may have used any of our builds. Put on one zero, their energies agreed within 0.13 meV per atom in nine of ten, but about one magnetic run in fifty ended in another state."}}, "run_times": {"relaxation_and_ground_state": ["The learned potential PET-OMat, first guess at the structure, which DFT may not use (24 atoms): 17 s on 4 vCPUs (AMD EPYC).", "r²SCAN+rVV10 single point, 25 runs (spin-polarised): from 26 s (24 atoms, 64 k-points, light settings) to 5.6 min (48 atoms, 96 k-points) on 16 vCPUs (Intel Xeon), summing to 31 min.", "r²SCAN+rVV10 relaxation, 2 runs (24 atoms, spin-polarised): 50 s (72 k-points, 2 steps) and 2.1 min (64 k-points, 9 steps) on 16 vCPUs (Intel Xeon).", "r²SCAN+rVV10 single point with band energies, 3 runs (24 atoms, 192 k-points, spin-polarised): from 2.3 min (bands at 10 k-points) to 5.2 min (bands at 132 k-points) on 16 vCPUs (Intel Xeon), summing to 10 min.", "Together these used 12 vCPU-hours."]}}